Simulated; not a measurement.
{"formula": "SrWO4", "space_group": "P4/nbm", "property": "point defect", "of": {"defect": "N on O's site"}, "method": {"name": "HSE06 supercell at one k-point, with the atoms held where r²SCAN left them after a search in PBEsol, and corrected for its size", "program": "VASP 6.6.1, with our DFT code for the band gap and the permittivities, and pydefect 0.10.1 for the correction", "known_error": "Only two deep acceptors' levels were checked, which were 0.06 and 0.13 eV deeper than measured; it binds localised holes less deeply than our study in r²SCAN, by up to 2 eV in the widest gaps."}, "notes": ["Charges from +3 to −1 were calculated, in a supercell of 48 atoms whose images lie 9.7 Å apart. There, at one mean-value k-point, away from Γ, VASP relaxed 16 defect structures with PBEsol, and then, with r²SCAN, the best at each charge that the defect held. A relaxation stops, often at its first step in the second functional, once it is predicted to gain under 4 meV more in the first or 8 meV in the second, and that gain is counted. One that runs out of steps may have up to 50 meV left. The size correction (after Kumagai and Oba) uses a static permittivity of 8.8 to 9.4 by axis.", "The remaining notes are on the crystal's structure and ground state.", "In a wide-gap oxide of Ti, V, Nb, Ta, Mo or W, the gap in r²SCAN is typically 0 to 15% below the measured edge of absorption, by our tests."], "caution": "Some of these results are doubtful; see the notes after them.", "values": {"host_band_gap_eV": 5.34, "stable_charges": [3, 2, 1, 0, -1], "further_charges_may_be_stable": true, "transition_levels": [{"charges": "+3/+2", "above_valence_band_eV": 1.02, "below_conduction_band_eV": 4.32}, {"charges": "+2/+1", "above_valence_band_eV": 1.35, "below_conduction_band_eV": 3.99}, {"charges": "+1/0", "above_valence_band_eV": 2.41, "below_conduction_band_eV": 2.93}, {"charges": "0/-1", "above_valence_band_eV": 2.48, "below_conduction_band_eV": 2.86}]}, "structure": {"origin_choice": 2, "cell": {"a": 5.864, "c": 5.079}, "sites": [["Sr", "2a", 0.25, 0.25, 0], ["W", "2d", 0.75, 0.25, 0.5], ["O", "8m", 0.0825, 0.9175, 0.2777]], "relaxed_in": "r²SCAN", "starting_structure": "a guess, made by putting other elements into another crystal's structure, and relaxing or resizing it with learned potentials"}, "ground_state": {"method": "r²SCAN", "program": "our DFT code", "energy_above_hull_meV_per_atom": 46, "magnetic_order": "none"}, "notes_on_the_results": {"notes": ["VASP then ran HSE06 on six of the defect's structures and on the perfect cell, with the atoms held. Those are the states that were stable in r²SCAN or might become so, and the hybrid hasn't tested any other charge. The valence-band top is the perfect cell's highest level, moved by r²SCAN's step from its k-point to the true top, and the gap of 5.3 eV is HSE06's by our DFT code. These values leave out spin–orbit coupling, which narrows the ground state's gap by 0.03 eV.", "As the Fermi level rises through the gap, the defect's charge goes from +3 to +2, then +1, then 0, then −1. (+3/+2) lies 1.02 eV above the valence-band top and 4.32 eV below the conduction-band bottom. (+2/+1) lies 1.35 eV above the valence-band top and 3.99 eV below the conduction-band bottom. (+1/0) lies 2.41 eV above the valence-band top and 2.93 eV below the conduction-band bottom. (0/−1) lies 2.48 eV above the valence-band top and 2.86 eV below the conduction-band bottom.", "Counting from the valence-band top, the study from r²SCAN's energies, in the same gap, has (+3/+2) at 0.91 eV; (+2/+1) at 1.27 eV; (+1/0) unsettled at 1.98 eV; (0/−1) at 2.67 eV. That study's energy at a charge of 0 isn't plain r²SCAN's, whose self-interaction tends to spread a carrier. The trapped hole's energy is taken from its orbital, as calculated in the same structure without that carrier.", "At a charge of −1, it has 1 W at 1.81 Å, where O had 1 W at 1.79 Å, and lies 0.4 Å off the site. At a charge of 0, with one unpaired electron and 81% of the atoms' spin on one N and one O, it has 2 W at 1.87 to 2.24 Å and 1 O at 2.22 Å, where O had 1 W at 1.79 Å, and lies 0.5 Å off the site. At a charge of +1, it has 1 O at 1.45 Å and 1 W at 1.89 Å, where O had 1 W at 1.79 Å, and lies 0.7 Å off the site. At a charge of +2, with one unpaired electron and 80% of the atoms' spin on one N and one O, it has 1 O at 1.34 Å, where O had 1 W at 1.79 Å (of which 1 W is now 2.01 Å away), and lies 0.7 Å off the site, and one O atom has moved 0.7 Å towards the defect's site. At a charge of +3, with two unpaired electrons and 86% of the atoms' spin on one N and one O, it has 1 O at 1.26 Å, where O had 1 W at 1.79 Å (of which 1 W is now 2.19 Å away), and lies 0.8 Å off the site, and one O atom has moved 0.7 Å towards the defect's site.", "At a charge of +3, HSE06 leaves a force of 1.2 eV/Å, net of any in the perfect cell, on an atom, so that state might gain up to some tenths of an eV by relaxing. With self-interaction taken out, the study in r²SCAN traps a hole 2.67 eV from the valence-band top, at a charge of 0. Methods can differ by half an eV or more on such a carrier, even on one structure.", "No charge more positive than +3 was calculated, though it may reach one, so a level may be missing. Each charge's spin was chosen at a k-point that splits degenerate levels, and in PBEsol unless another came close there, so a higher one may be the true one. Only the nearest neighbours are listed, so longer bonds may be left out.", "The charge 0 is stable by only 0.03 eV, which is within this method's error, so it may not be stable at all. In the study in r²SCAN, the last hole at a charge of +3 is bound hardly more deeply, if at all, than one that traps itself in the perfect crystal, which gains 0.80 eV with its self-interaction avoided. So it may belong or pass to the host, and that charge may not be stable. In such a compound of W, HSE06's gap may be too wide as well as too narrow, and the levels' depths err with it.", "The remaining notes are on the crystal's structure and ground state.", "The crystal's relaxation began in space group P2/c with 12 atoms in the primitive cell, and ended within 0.03 Å of the higher symmetry of space group P4/nbm.", "The crystal lies 46 meV per atom above another structure of this formula, one from the Materials Project in space group I4_1/a."]}, "run_times": {"this_property": ["Our DFT code, r²SCAN single point (12 atoms, 48 k-points): 6 s on 4 vCPUs (AMD EPYC).", "Our DFT code, HSE06 single point with band energies (12 atoms, 36 k-points, bands at 1 k-point): 20 s on 16 vCPUs (AMD EPYC).", "Our DFT code, r²SCAN single point with band energies (12 atoms, 108 k-points, bands at 4 k-points): 7 s on 4 vCPUs (AMD EPYC).", "Our DFT code, r²SCAN DFPT Γ-point phonons, permittivity and Born charges with their ground state (12 atoms, 48 k-points, further k-points of its own for the field's response): 15 s on 16 vCPUs (AMD EPYC).", "pydefect, finite-size charge corrections, 28 runs: 2 to 3 s each on 4 vCPUs (AMD EPYC), summing to 66 s.", "Its runs, timed or not, include those on the perfect crystal, and the semilocal search for the defect's structures."]}}